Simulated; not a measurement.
{"formula": "Ni6RhCu", "space_group": "Fmmm", "property": "magnetic ground state among collinear orders", "method": {"name": "r²SCAN", "program": "dft", "known_error": "On metals of V to Ni other than oxides and halides in our tests, it told rightly whether a magnet has a net moment or is an antiferromagnet in 82 of 96, made strong magnets' net moments 14% too large on average, and gave moments to 13 of 22 that have no magnetic order. Its competing phases and elements may have used any of our builds. Put on one zero, their energies agreed within 0.13 meV per atom in nine of ten, but about one magnetic run in fifty ended in another state."}, "notes": ["The moments are spins alone, and a site's is that within a sphere whose radius is about 0.4 of its atom's shortest bond.", "A label such as Ni1 counts that element's sites, in the structure's order.", "Moments that are too large can reverse the polarisation's sign, as they do in iron.", "In our tests r²SCAN made most magnetic metals' net moments too large, a few by over half. A weak moment can be several times too large, and even a large one may not be real."], "caution": "Some of these results are doubtful; see the notes after them.", "values": {"magnetic_order": "ferromagnetic", "kind_of_order_is_decided_in_this_method": true, "net_moment_μB_per_formula_unit": 5.22, "magnetisation_T": 0.68, "site_moments_μB": {"Ni1": 0.83, "Ni2": 0.8, "Rh": 0.74, "Cu": 0.06}, "spin_polarisation_at_fermi_level_percent": -72, "list_of_orders": [{"order": "parallel spins", "energy_meV_per_magnetic_atom": 0}, {"order": "spins opposed in all of the Ni2–Ni2 pairs at 2.42 Å, half of the Ni1–Ni2 pairs at 2.48 Å and all of the Ni1–Ni1 pairs at 2.51 Å (0.6 μB on Ni and 0.5 μB on Rh)", "energy_meV_per_magnetic_atom": 67}, {"order": "spins opposed in none of the Ni2–Ni2 pairs at 2.42 Å, half of the Ni1–Ni2 pairs at 2.48 Å and none of the Ni1–Ni1 pairs at 2.51 Å (0.6 μB on Ni and 0.1 μB on Rh)", "energy_meV_per_magnetic_atom": 71}]}, "structure": {"cell": {"a": 5.013, "b": 7.076, "c": 10.048}, "sites": [["Ni", "8i", 0, 0, 0.2512], ["Ni", "16j", 0.25, 0.25, 0.1295], ["Rh", "4a", 0, 0, 0], ["Cu", "4b", 0, 0, 0.5]], "relaxed_in": "r²SCAN", "starting_structure": "a calculated one from the Alexandria database"}, "ground_state": {"method": "r²SCAN", "program": "dft", "energy_above_hull_meV_per_atom": 29}, "notes_on_the_results": {"notes": ["By their coarse meshes of k-points, the list's energies can be several meV off.", "The polarisation is averaged over about 0.1 eV, and is negative since it favours the minority spin.", "This is the lowest state found from 29 collinear starts. The list's distances and energies, per Ni or Rh atom, are from rougher runs with fewer k-points, on the structure relaxed from parallel spins. With the two compared states relaxed and with the full k-points, the best other state lies 65 meV per Ni or Rh atom higher. The list leaves out further states, from +77 up.", "The ground state leaves out spin–orbit coupling, which is strong on Rh, and can change or remove the moments, and with them the order and any gap."]}}